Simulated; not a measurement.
{"formula": "LaPt2SnSi", "space_group": "P4/nmm", "property": "Mössbauer parameters", "of": {"nucleus": "119Sn"}, "method": {"name": "r²SCAN", "program": "dft", "known_error": "In our tests its isomer shifts missed 27 measured ones by 0.12 mm/s on average, and its splittings were typically a quarter off, and too large for tin(II)."}, "notes": ["The parameters are for atoms at rest. Velocities are for the γ ray of 23.87 keV. The splitting has the sign of eQVzz, for the excited level's tabulated quadrupole moment Q of −132 mb (Stone, IAEA, INDC(NDS)-0833, 2021).", "The isomer shift is against CaSnO₃ or SnO₂, from the density at the nucleus by a straight line that is fitted to the measured shifts of 27 sites. How well it ranks similar crystals hasn't been tested.", "Spin–orbit coupling is left out, which can move the gradients at and beside Pt and Sn. In our tests it moved some heavy elements' by next to nothing, and Bi's in Bi₂Se₃ by over half."], "values": {"sites": {"Sn": {"isomer_shift_mm_per_s": 1.77, "quadrupole_splitting_mm_per_s": 1.02, "Vzz_1e21_V_per_m2": -12.3, "asymmetry": 0, "Vzz_axis": "along c"}}}, "structure": {"origin_choice": 2, "cell": {"a": 4.379, "c": 10.595}, "sites": [["La", "2c", 0.25, 0.25, 0.2334], ["Pt", "2a", 0.75, 0.25, 0], ["Pt", "2c", 0.25, 0.25, 0.6608], ["Sn", "2b", 0.75, 0.25, 0.5], ["Si", "2c", 0.25, 0.25, 0.8853]], "relaxed_in": "r²SCAN", "starting_structure": "a calculated one from the Open Quantum Materials Database"}, "ground_state": {"method": "r²SCAN", "program": "dft", "energy_above_hull_meV_per_atom": 0, "magnetic_order": "none"}, "notes_on_the_results": {"notes": ["By Löwdin's projections, Sn's valence shell holds 1.38 s and 2.79 p electrons, of which the p orbital along the axis of Vzz holds 1.06 electrons, and the two across it 0.87 each on average. These counts move charge from anions to cations, so they compare only between sites with like neighbours, and to about 0.03 electron. In our tests an imbalance of under 0.2 electron followed the gradient poorly. In a few test crystals an s electron was worth about +3.6 mm/s of shift, and a p electron −0.4."]}, "run_times": {"this_property": ["r²SCAN single point with electric field gradients, 2 runs (10 atoms): 10 s (968 k-points) and 18 s (1,960 k-points) on 16 vCPUs (AMD EPYC).", "r²SCAN single point (10 atoms, 432 k-points): 26 s on 4 vCPUs (AMD EPYC).", "Together these used 9.2 vCPU-minutes."]}}